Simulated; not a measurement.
{"title": "Co-reactant's ligand exchange, on hydroxylated β-Ga₂O₃(010), with 5.8 terminal OH and 5.8 bridging OH per nm²: first InMe₂(dmp) binds at O–H and loses Me as CH₄; and in this step H₂O replaces the grafted group's Me with OH, releasing CH₄", "sort": "co-reactant's ligand exchange", "process": "Steps of this sort occur in a co-reactant's half-cycle of atomic layer deposition. These molecules and this surface are one of many combinations that were calculated for comparison, and need not be a working process.", "equation": "O–InMe(dmp)* + H₂O → O–In(OH)(dmp)* + CH₄", "notation": "A star marks what is bound to the surface. The atoms before a grafted atom count the surface's hydrogens that its ligands have taken, and it may be bonded to more. Me is methyl and dmp is 3-dimethylaminopropyl.", "surface": "hydroxylated β-Ga₂O₃(010), with 5.8 terminal OH and 5.8 bridging OH per nm², carrying the product of O–H* + InMe₂(dmp) → O–InMe(dmp)* + CH₄. Its In atom is bonded to two OH of the face's own", "molecules": ["InMe₂(dmp), (3-dimethylaminopropyl)dimethylindium (DADI)", "H₂O, water", "CH₄, methane"], "series": [{"series": "on several surfaces: first InMe₂(dmp) binds at X–H and loses Me as CH₄; and in this step H₂O replaces the grafted group's Me with OH, releasing CH₄", "what_changes": "the surface", "here": "hydroxylated β-Ga₂O₃(010), with 5.8 terminal OH and 5.8 bridging OH per nm²"}, {"series": "on hydroxylated β-Ga₂O₃(010), with 5.8 terminal OH and 5.8 bridging OH per nm²: first a precursor of In binds at O–H and loses Me as CH₄; and in this step H₂O replaces the grafted group's Me with OH, releasing CH₄", "what_changes": "the rest of the precursor", "here": "InMe₂(dmp)"}], "method": {"slab": "The slab was cut from the bulk crystal, with 6 planes, of which the lowest 2 are held. Water was split on it, at places that were sought with the learned potential PET-MAD and ranked in r²SCAN+rVV10. Its back has the same ending, which is held too. The cell has r²SCAN+rVV10's own lattice constants. For this record DFT relaxed all but the 64 held atoms of the slab's 190 (Ga₄₈InC₆H₄₆NO₈₈), in a periodic cell of 11.59 by 12.21 Å at 104° (1.37 nm²) that is 30 Å high.", "dft": "Plane-wave PAW DFT in our DFT code, with a cutoff of 540 eV (around which the plane waves fade out), the Γ point alone, Gaussian smearing of 0.01 eV and a dipole correction. Each gas is one molecule in a box, at the same cutoff. Structures were converged on r²SCAN+rVV10's own forces, to 0.03 eV/Å unless a doubt says otherwise, by our optimiser, in which a learned potential only chooses the next point. Each energy is then a single point with a search for lower electronic states, magnetic ones included. The values in HSE06-D3(BJ), rev-vdW-DF2, RPBE and ωB97M-V are such single points on r²SCAN+rVV10's structures, and not those methods' own minima or saddles. RPBE has no dispersion term, so can put a state that dispersion binds, as it does a large adsorbed molecule, far too high.", "search": "Paths were searched with the potential PET-MAD (PET-MAD-S 1.6, learned from r²SCAN without spin), with D3(BJ) added. From 4 choices of reacting atoms it relaxed 224 poses with the bonds half made, tried to climb from 34 of them to saddles, and drove the bonds from 20 other starts, and found 44 paths, repeats included. The choices were of these sorts: at the grafted In, with the molecule's hydrogen going straight to the Me; at the grafted In, with the molecule's proton passed on by an OH bonded to two Ga; at the grafted In, with the molecule's proton passed on by an OH bonded to one Ga; at the grafted In, with the molecule's proton passed on by an OH bonded to one Ga and one In. A second learned potential made 174 further searches for saddles and relaxed 200 poses of the adsorbed gas. 9 of the lowest paths were then tried in DFT. The record gives one that runs downhill from the gas if there is one, and otherwise the lowest, preferring those without side reactions. Each saddle has a negative curvature in DFT, and was followed down on both sides. A lower path, or another reaction altogether, may exist. Any barrier between the gas and the path's start wasn't searched for in DFT.", "zero_point_terms": "They are harmonic, from the vibrations of 20 atoms at and around the reacting bonds, with all the others held. Each is for r²SCAN+rVV10's own states, and needn't suit a method whose value is between others.", "warnings": "The optimiser's points go through the program's interface for dynamics, which can warn of a trajectory's energy whenever the search jumps to an unrelated structure. A real change of electronic state at a given structure shows against its single point, and is then listed as a doubt."}, "known_errors": ["This sort of step missed our check against measurements. Against 4 measured apparent activation energies, of silanes with silica's OH and of water with Al–CH₃, with zero-point terms added, r²SCAN+rVV10 was off by 0.27 eV on average (31% of their mean size), and too low in 2. On the same structures the error was 0.26 eV (30%) in HSE06-D3(BJ), 0.28 eV (33%) in rev-vdW-DF2, 0.48 eV (56%) in RPBE. Of 5 differences over 0.3 eV between those cases, r²SCAN+rVV10 had the right sign in 3, and was off by 0.45 eV (55%) on average. One reference was measured in supercritical CO₂, and one is our slope through two measured rates. No barrier of a metal precursor, or on a nitride, was checked. As a rough test of energies, one molecule's ligand exchanges in r²SCAN+rVV10 released this share of a whole cycle's measured heat, which includes the film's condensation: 72% for Al₂O₃.", "In 97 random steps of this kind, searched with one potential, a second search with twice the tries found a path more than 0.1 eV lower, or one with no barrier, in 16, where barriers averaged 0.9 eV. Three slower ones hadn't ended, and neither search can find a mechanism that wasn't among its routes.", "On our structures, mostly of non-metals, VASP's single points repeated 133 of r²SCAN+rVV10's barriers to 0.008 eV on average (1% of their mean size), and 159 reaction energies to 0.012 eV (1%). A finer k-mesh moved such values by under 0.01 eV on average (under 1%), and by 0.17 eV at most.", "Energies are electronic ones, extrapolated to no smearing, with no zero-point, thermal or entropy terms and no spin–orbit coupling. They hold for this slab and coverage, and the slab's size wasn't varied for this case."], "doubts": ["Some of these results are doubtful; see the notes after them."], "reacting_bonds": {"site_and_mechanism": "at the grafted In, with the molecule's proton passed on by an OH bonded to two Ga", "bonds_to_form": ["In168–O191", "H192–O134", "H145–C169"], "bonds_to_break": ["O191–H192", "O134–H145", "In168–C169"]}, "outcome": "One saddle was found on the path.", "values": [{"quantity": "barrier", "definition": "The energy of the saddle less that of the adsorbed complex. The path itself starts 1.02 eV above the latter, and no barrier between those two was calculated.", "eV": {"r²SCAN+rVV10": 1.37, "HSE06-D3(BJ)": 1.49, "rev-vdW-DF2": 1.35, "RPBE": 1.49, "ωB97M-V": 1.56}, "agreement": "The slab's 4 methods with dispersion span 0.21 eV, or 15% of r²SCAN+rVV10's value.", "zero_point_term_to_add_eV": {"r²SCAN+rVV10": -0.15}}, {"quantity": "saddle's energy from the gas", "definition": "The energy of the saddle less that of the reactants apart. It's negative where the saddle lies below the gas's level.", "eV": {"r²SCAN+rVV10": 0.46, "HSE06-D3(BJ)": 0.74, "rev-vdW-DF2": 0.65, "RPBE": 1.39, "ωB97M-V": 0.73}, "agreement": "The slab's 4 methods with dispersion agree on the sign, and span 0.28 eV, or 61% of r²SCAN+rVV10's value. RPBE, without dispersion, has the same sign as r²SCAN+rVV10.", "zero_point_term_to_add_eV": {"r²SCAN+rVV10": -0.02}}, {"quantity": "reverse barrier", "definition": "The energy of the saddle less that of the path's end.", "eV": {"r²SCAN+rVV10": 1.51, "HSE06-D3(BJ)": 1.61, "rev-vdW-DF2": 1.56, "RPBE": 1.82, "ωB97M-V": 1.59}, "agreement": "The slab's 4 methods with dispersion span 0.10 eV, or 7% of r²SCAN+rVV10's value.", "zero_point_term_to_add_eV": {"r²SCAN+rVV10": -0.08}}, {"quantity": "adsorption energy", "definition": "The energy of the adsorbed complex less that of the reactants apart. It's negative where the gas binds, before it reacts. Only places near the reacting sites were searched.", "eV": {"r²SCAN+rVV10": -0.91, "HSE06-D3(BJ)": -0.75, "rev-vdW-DF2": -0.7, "RPBE": -0.1, "ωB97M-V": -0.84}, "agreement": "The slab's 4 methods with dispersion agree on the sign, and span 0.21 eV, or 23% of r²SCAN+rVV10's value. RPBE, without dispersion, has the same sign as r²SCAN+rVV10.", "zero_point_term_to_add_eV": {"r²SCAN+rVV10": 0.13}}, {"quantity": "reaction energy", "definition": "The energy of the products apart less that of the reactants apart. It's negative where the step releases energy. The surface after was relaxed from this path's end, and may not be in its lowest form.", "eV": {"r²SCAN+rVV10": -0.83, "HSE06-D3(BJ)": -0.65, "rev-vdW-DF2": -0.72, "RPBE": -0.53, "ωB97M-V": -0.64}, "agreement": "The slab's 4 methods with dispersion agree on the sign, and span 0.19 eV, or 23% of r²SCAN+rVV10's value. RPBE, without dispersion, has the same sign as r²SCAN+rVV10.", "zero_point_term_to_add_eV": {"r²SCAN+rVV10": 0.02}}, {"quantity": "reaction energy to the lowest product found", "definition": "The same equation's energy, to the lowest product of a separate search over sites and conformers, which a learned potential proposed and DFT relaxed. No path to that product was calculated. This case's series take this value. Its route or site, before it relaxed: with the In set on two O of the face's, in a search over the places beside its anchor. In it O159 is bonded to H192 and Ga144; In168 is bonded to O139, C173, O191, O156 and O130; O191 is bonded to H193, Ga128 and In168; H192 is bonded to O159.", "eV": {"r²SCAN+rVV10": -1.91, "HSE06-D3(BJ)": -1.7, "rev-vdW-DF2": -1.63, "RPBE": -1.08, "ωB97M-V": -1.78}, "agreement": "The slab's 4 methods with dispersion agree on the sign, and span 0.28 eV, or 15% of r²SCAN+rVV10's value. RPBE, without dispersion, has the same sign as r²SCAN+rVV10."}, {"quantity": "reaction energy before anything leaves", "definition": "The energy of the path's end less that of the reactants apart.", "eV": {"r²SCAN+rVV10": -1.05, "HSE06-D3(BJ)": -0.88, "rev-vdW-DF2": -0.91, "RPBE": -0.43, "ωB97M-V": -0.87}, "agreement": "The slab's 4 methods with dispersion agree on the sign, and span 0.18 eV, or 17% of r²SCAN+rVV10's value. RPBE, without dispersion, has the same sign as r²SCAN+rVV10.", "zero_point_term_to_add_eV": {"r²SCAN+rVV10": 0.06}}, {"quantity": "desorption energy of what leaves", "definition": "The energy of the products apart less that of the path's end. It includes the surface's relaxation afterwards, and no barrier to it was searched for.", "eV": {"r²SCAN+rVV10": 0.22, "HSE06-D3(BJ)": 0.23, "rev-vdW-DF2": 0.19, "RPBE": -0.1, "ωB97M-V": 0.23}, "agreement": "The slab's 4 methods with dispersion agree on the sign, and span 0.04 eV, or 18% of r²SCAN+rVV10's value. RPBE, without dispersion, has the opposite sign to r²SCAN+rVV10.", "zero_point_term_to_add_eV": {"r²SCAN+rVV10": -0.04}}], "rate_constants": {"about": "log₁₀ of rates in s⁻¹ over one saddle at one site, by harmonic transition-state theory. Each takes its method's energies, and r²SCAN+rVV10's quantum vibrations of the atoms that the zero-point terms cover, with those under 50 cm⁻¹ raised to that. The spread is that of the methods with dispersion. It isn't the whole error, since tunnelling, other paths, anharmonic motion and the other atoms' entropy are left out. None is given where a barrier is too low for the theory, or from a molecule that the method binds by under 3kT. They haven't been checked against measurements, and aren't rates of growth or etching.", "tables": [{"of": "From the gas over the saddle. It's for a free site and an ideal gas at 1 Torr, and holds while adsorbed molecules mostly desorb again. None is given where they would mostly fill the site.", "rates": [{"celsius": 100, "log10_per_second": {"r²SCAN+rVV10": null, "HSE06-D3(BJ)": -8.1, "rev-vdW-DF2": -7.0, "RPBE": -17.0, "ωB97M-V": -8.0}}, {"celsius": 200, "log10_per_second": {"r²SCAN+rVV10": -3.3, "HSE06-D3(BJ)": -6.2, "rev-vdW-DF2": -5.3, "RPBE": -13.2, "ωB97M-V": -6.1}, "spread_in_decades": 2.9}, {"celsius": 300, "log10_per_second": {"r²SCAN+rVV10": -2.5, "HSE06-D3(BJ)": -4.9, "rev-vdW-DF2": -4.2, "RPBE": -10.7, "ωB97M-V": -4.8}, "spread_in_decades": 2.4}, {"celsius": 400, "log10_per_second": {"r²SCAN+rVV10": -2.0, "HSE06-D3(BJ)": -4.0, "rev-vdW-DF2": -3.4, "RPBE": -8.9, "ωB97M-V": -3.9}, "spread_in_decades": 2.0}]}, {"of": "From the adsorbed complex over the saddle. The molecule can desorb instead, so this doesn't rank gases by how readily they react.", "rates": [{"celsius": 100, "log10_per_second": {"r²SCAN+rVV10": -4.5, "HSE06-D3(BJ)": -6.1, "rev-vdW-DF2": -4.2, "RPBE": null, "ωB97M-V": -7.1}, "spread_in_decades": 2.9}, {"celsius": 200, "log10_per_second": {"r²SCAN+rVV10": -1.0, "HSE06-D3(BJ)": -2.3, "rev-vdW-DF2": -0.8, "RPBE": null, "ωB97M-V": -3.1}, "spread_in_decades": 2.3}, {"celsius": 300, "log10_per_second": {"r²SCAN+rVV10": 1.2, "HSE06-D3(BJ)": 0.2, "rev-vdW-DF2": 1.4, "RPBE": null, "ωB97M-V": -0.5}, "spread_in_decades": 1.9}, {"celsius": 400, "log10_per_second": {"r²SCAN+rVV10": 2.8, "HSE06-D3(BJ)": 1.9, "rev-vdW-DF2": 3.0, "RPBE": null, "ωB97M-V": 1.4}, "spread_in_decades": 1.6}]}, {"of": "Backwards from the path's end over the saddle. The molecule can desorb instead, so this doesn't rank gases by how readily they react.", "rates": [{"celsius": 100, "log10_per_second": {"r²SCAN+rVV10": -8.1, "HSE06-D3(BJ)": -9.5, "rev-vdW-DF2": -8.8, "RPBE": null, "ωB97M-V": -9.2}, "spread_in_decades": 1.4}, {"celsius": 200, "log10_per_second": {"r²SCAN+rVV10": -4.1, "HSE06-D3(BJ)": -5.1, "rev-vdW-DF2": -4.6, "RPBE": null, "ωB97M-V": -4.9}, "spread_in_decades": 1.0}, {"celsius": 300, "log10_per_second": {"r²SCAN+rVV10": -1.4, "HSE06-D3(BJ)": -2.3, "rev-vdW-DF2": null, "RPBE": null, "ωB97M-V": -2.1}}, {"celsius": 400, "log10_per_second": {"r²SCAN+rVV10": 0.4, "HSE06-D3(BJ)": -0.3, "rev-vdW-DF2": null, "RPBE": null, "ωB97M-V": -0.2}}]}]}, "notes": ["O191–H192 parted between intermediate 1 and the path's end, along a rough scan that rose by 0.01 eV at most and stayed below the highest saddle.", "Where two minima follow each other on the path, the saddle between them wasn't located. They can differ in conformation or in bonding."], "states": {"about": "All of these are r²SCAN+rVV10's, unless a key names another method. An atom's number is its place in the cell, and a bonded neighbour is any atom within about 1.3 times the sum of the covalent radii, which at a saddle can be a mere contact. Energies count from the surface before the step, with any arriving gas far away. An imaginary wavenumber is from DFT's curvature along a direction that the optimiser's model gave, so its size is a lower limit. Stiff vibrations are the harmonic ones above 1300 cm⁻¹, of the atoms around the reacting bonds alone. A slab's gap and edges are those of the whole thin slab at its k-points, surface states and underside included, so they aren't the material's own. Where a molecule has no bound empty level, its LUMO is a state of its box. The dipole is the whole cell's, and is positive where its positive end is on top.", "in_order": [{"state": "the surface before the step", "is": "a minimum", "lengths_Å": {"H145–C169": 3.64, "O134–H145": 0.98, "In168–C169": 2.16}, "bonded_neighbours_Å": {"O134": "H145 0.98, Ga141 1.87, Ga124 1.99", "H145": "O134 0.98", "In168": "C173 2.16, C169 2.16, O156 2.20, O159 2.35, N176 2.54", "C169": "H172 1.09, H171 1.09, H170 1.09, In168 2.16"}, "bader_charges_e": {"O134": -1.3, "H145": 0.62, "In168": 1.47, "C169": -0.36}, "gap_eV": {"r²SCAN+rVV10": 2.8, "HSE06-D3(BJ)": 3.75}, "band_edges_from_the_vacuum_eV": {"r²SCAN+rVV10": {"highest_filled": -5.38, "lowest_empty": -2.58}, "HSE06-D3(BJ)": {"highest_filled": -5.95, "lowest_empty": -2.2}}, "dipole_e_Å": 0.66}, {"state": "the arriving gas", "is": "a molecule of H₂O", "lengths_Å": {"O191–H192": 0.96}, "stiff_vibrations_per_cm": [1642, 3811, 3913], "bonded_neighbours_Å": {"O191": "H192 0.96, H193 0.96", "H192": "O191 0.96"}, "bader_charges_e": {"O191": -1.13, "H192": 0.57}, "homo_lumo_gap_eV": {"r²SCAN+rVV10": 7.22, "HSE06-D3(BJ)": 7.97}}, {"state": "the adsorbed complex", "is": "a minimum off the path, the lowest that was found with the gas whole, which may lie at another site", "energy_eV": -0.91, "lengths_Å": {"O191–H192": 0.97, "O191–Ga125": 2.1, "H193–Ga125": 2.52}, "bonded_neighbours_Å": {"Ga125": "O132 1.91, O105 1.91, O152 1.92, O137 1.94, O191 2.10, O113 2.11", "O191": "H192 0.97, H193 0.98, Ga125 2.10", "H192": "O191 0.97", "H193": "O191 0.98"}, "bader_charges_e": {"Ga125": 2.04, "O191": -1.21, "H192": 0.61, "H193": 0.63, "sum over the atoms from the gas": 0.04}, "gap_eV": {"r²SCAN+rVV10": 2.85, "HSE06-D3(BJ)": 3.79}, "dipole_e_Å": 0.68, "other_bonds_since_the_reactants": "Ga125–O191 formed"}, {"state": "the path's start", "is": "a minimum", "energy_eV": 0.11, "lengths_Å": {"In168–O191": 2.45, "H192–O134": 4.91, "H145–C169": 2.1, "O191–H192": 0.96, "O134–H145": 0.97, "In168–C169": 2.26}}, {"state": "the saddle", "is": "a saddle", "energy_eV": 0.46, "lengths_Å": {"In168–O191": 2.41, "H192–O134": 4.75, "H145–C169": 1.44, "O191–H192": 0.96, "O134–H145": 1.22, "In168–C169": 2.51}, "angles_deg": {"H192–O191–In168": 113, "C169–In168–O191": 82, "O191–H192–O134": 41, "H145–O134–H192": 39, "O134–H145–C169": 167, "In168–C169–H145": 73}, "imaginary_wavenumber_per_cm": 1079, "bonded_neighbours_Å": {"O134": "H145 1.22, Ga141 1.82, Ga124 1.92", "H145": "O134 1.22", "In168": "O156 2.11, O159 2.27, O191 2.41, C173 2.18, C169 2.51, N176 2.46", "C169": "H172 1.09, H170 1.09, H171 1.10, In168 2.51", "O191": "H192 0.96, H193 1.01, In168 2.41", "H192": "O191 0.96"}, "bader_charges_e": {"O134": -1.3, "H145": 0.47, "In168": 1.69, "C169": -0.41, "O191": -1.22, "H192": 0.57}, "gap_eV": {"r²SCAN+rVV10": 2.77, "HSE06-D3(BJ)": 3.68}, "dipole_e_Å": 0.78}, {"state": "intermediate 1", "is": "a minimum", "energy_eV": -0.73, "lengths_Å": {"In168–O191": 2.32, "H192–O134": 3.23, "H145–C169": 1.09, "O191–H192": 0.96, "O134–H145": 3.56, "In168–C169": 5.23}}, {"state": "the path's end", "is": "a minimum", "energy_eV": -1.05, "lengths_Å": {"In168–O191": 2.12, "H192–O134": 1.06, "H145–C169": 1.09, "O191–H192": 1.44, "O134–H145": 5.25, "In168–C169": 5.43}, "bonded_neighbours_Å": {"O134": "H192 1.06, Ga141 1.84, Ga124 1.93", "H145": "C169 1.09", "In168": "O191 2.12, O156 2.13, O159 2.19, C173 2.17, N176 2.50", "C169": "H145 1.09, H172 1.09, H171 1.09, H170 1.09", "O191": "H193 0.97, In168 2.12", "H192": "O134 1.06"}, "bader_charges_e": {"O134": -1.33, "H145": 0.0, "In168": 1.69, "C169": -0.01, "O191": -1.27, "H192": 0.64}, "gap_eV": {"r²SCAN+rVV10": 2.91, "HSE06-D3(BJ)": 3.88}, "dipole_e_Å": 0.65}, {"state": "the surface after the step", "is": "a minimum", "lengths_Å": {"In168–O191": 2.12, "H192–O134": 1.06, "O191–H192": 1.43}, "stiff_vibrations_per_cm": [1411, 1451, 2098, 3033, 3105, 3145, 3462, 3629], "bonded_neighbours_Å": {"O134": "H192 1.06, Ga141 1.84, Ga124 1.93", "In168": "O191 2.12, O156 2.13, O159 2.19, C173 2.17, N176 2.50", "O191": "H193 0.97, In168 2.12", "H192": "O134 1.06"}, "bader_charges_e": {"O134": -1.33, "In168": 1.69, "O191": -1.27, "H192": 0.64}, "gap_eV": {"r²SCAN+rVV10": 2.92, "HSE06-D3(BJ)": 3.88}, "band_edges_from_the_vacuum_eV": {"r²SCAN+rVV10": {"highest_filled": -5.49, "lowest_empty": -2.57}, "HSE06-D3(BJ)": {"highest_filled": -6.08, "lowest_empty": -2.2}}, "dipole_e_Å": 0.67}, {"state": "the leaving gas", "is": "a molecule of CH₄", "lengths_Å": {"H145–C169": 1.09}, "bonded_neighbours_Å": {"H145": "C169 1.09", "C169": "H172 1.09, H145 1.09, H170 1.09, H171 1.09"}, "bader_charges_e": {"H145": 0.0, "C169": 0.02}, "homo_lumo_gap_eV": {"r²SCAN+rVV10": 9.74, "HSE06-D3(BJ)": 10.18}}]}, "structures": {"about": "Positions in Å of the reacting groups and the atoms that hold them, with the vacuum along +z. The slab is periodic in its plane, so two bonded atoms may be printed a cell apart. The minima and saddles are r²SCAN+rVV10's.", "the path's start": "Ga124 7.22 1.89 14.21; O134 5.82 2.12 15.58; Ga141 4.25 1.13 15.75; H145 6.18 2.36 16.45; O156 4.38 0.47 17.45; O159 7.33 -0.01 17.29; In168 5.92 1.02 18.91; C169 6.95 2.95 18.31; H170 8.02 2.74 18.18; H171 6.62 3.64 17.53; H172 6.84 3.51 19.25; C173 6.70 0.80 20.96; N176 4.94 -1.26 19.76; O191 3.98 2.43 19.38; H192 4.14 3.05 20.10; H193 3.92 3.00 18.56", "the saddle": "Ga124 7.17 1.90 14.26; O134 5.86 2.13 15.65; Ga141 4.31 1.18 15.68; H145 6.23 2.47 16.76; O156 4.33 0.39 17.34; O159 7.32 0.04 17.24; In168 5.84 0.95 18.70; C169 6.82 3.12 17.90; H170 7.82 2.82 18.22; H171 6.95 3.96 17.21; H172 6.30 3.56 18.76; C173 6.87 1.11 20.61; N176 5.09 -1.13 19.78; O191 3.99 2.39 19.26; H192 4.17 2.97 20.01; H193 3.87 3.01 18.47", "the path's end": "Ga124 7.19 1.89 14.23; O134 5.84 2.09 15.59; Ga141 4.26 1.16 15.75; H145 6.73 6.44 18.39; O156 4.25 0.43 17.44; O159 7.36 -0.01 17.24; In168 5.91 0.59 18.77; C169 7.47 5.79 18.85; H170 7.36 4.79 18.43; H171 8.47 6.18 18.65; H172 7.31 5.75 19.93; C173 6.78 0.52 20.76; N176 4.86 -1.49 19.68; O191 6.29 2.52 17.99; H192 6.15 2.34 16.57; H193 5.54 3.14 18.03"}, "notes_on_the_results": {"doubts": ["The path's start lies 1.02 eV above the adsorbed complex. No path up to it was converged, so a higher saddle may lie there. Or a much easier way may start from that complex.", "In the adsorbed complex, from which the barrier counts, the gas is bonded to Ga125 and not to the reacting site. It binds there by 0.91 eV in r²SCAN+rVV10, so much of that value may be its release, and not the reaction's own barrier."]}, "run_times": ["search for the lowest product with the learned potential PET-MAD and D3(BJ), 2 runs (193 to 195 atoms): 958 to 1,352 s each on 16 vCPUs (AMD EPYC).", "first guesses at the step's saddles with the learned potential PET-MAD and D3(BJ), 2 runs (193 to 195 atoms): 593 to 955 s each on 16 vCPUs (AMD EPYC, Intel Xeon).", "relaxations with a learned potential, and not DFT, 3 runs (188 to 193 atoms): 51 to 79 s each on one shared H100.", "checks of the proposed structures with the learned potential PET-MAD and D3(BJ), 3 runs (193 to 195 atoms): 67 to 450 s each on 8 vCPUs (AMD EPYC, Intel Xeon).", "r²SCAN+rVV10 relaxation in our DFT code, with the learned potential PET-MAD choosing the steps, 18 runs (168 to 193 atoms): 45 to 234 s each on 16 vCPUs (AMD EPYC, Intel Xeon).", "r²SCAN+rVV10 single point in our DFT code, with a search for lower electronic states, 22 runs (168 to 193 atoms): 86 to 386 s each on 16 vCPUs (AMD EPYC, AMD EPYC 9755, Intel Xeon).", "r²SCAN+rVV10 relaxation of a molecule in our DFT code, with the learned potential PET-MAD choosing the steps, 4 runs (3 to 27 atoms): 12 to 97 s each on 8 vCPUs (AMD EPYC, Intel Xeon).", "r²SCAN+rVV10 single point of a molecule in our DFT code, with a search for lower electronic states, 4 runs (3 to 27 atoms): 15 to 103 s each on 8 vCPUs (AMD EPYC, AMD EPYC 9755, Intel Xeon).", "relaxations with the learned potential PET-MAD and D3(BJ), 2 runs (188 to 190 atoms): 281 to 333 s each on 16 vCPUs (Intel Xeon).", "search for the step's paths with the learned potential PET-MAD and D3(BJ) (193 atoms): 13,891 s on 16 vCPUs (AMD EPYC).", "searches for saddles and their ends with a learned potential, and not DFT, 3 runs (193 atoms): 68 to 805 s each on one shared H100.", "turning groups about their bonds, with no energies: 5 s on 4 vCPUs (AMD EPYC).", "r²SCAN+rVV10 search for saddles and their ends in our DFT code, with the learned potential PET-MAD choosing the steps (193 atoms): 2,723 s on 16 vCPUs (AMD EPYC).", "rev-vdW-DF2 single point in our DFT code, with a search for lower electronic states, 2 runs (188 to 190 atoms): 109 to 114 s each on 16 vCPUs (Intel Xeon, Intel Xeon 6975P-C).", "RPBE single point in our DFT code, with a search for lower electronic states, 2 runs (188 to 190 atoms): 77 to 86 s each on 16 vCPUs (AMD EPYC 9755, Intel Xeon 6975P-C).", "HSE06-D3(BJ) single point in our DFT code, with a search for lower electronic states, 2 runs (188 to 190 atoms): 19 to 28 s each on one H100.", "ωB97M-V single point in our DFT code, with a search for lower electronic states, 2 runs (188 to 190 atoms): 42 to 50 s each on one H100.", "rev-vdW-DF2 single point of a molecule in our DFT code, with a search for lower electronic states, 2 runs (3 to 5 atoms): 11 to 19 s each on 8 vCPUs (AMD EPYC).", "RPBE single point of a molecule in our DFT code, with a search for lower electronic states, 2 runs (3 to 5 atoms): 6 to 10 s each on 8 vCPUs (AMD EPYC).", "HSE06-D3(BJ) single point of a molecule in our DFT code, with a search for lower electronic states, 2 runs (3 to 5 atoms): 12 to 17 s each on 8 vCPUs (AMD EPYC).", "ωB97M-V single point of a molecule in our DFT code, with a search for lower electronic states, 2 runs (3 to 5 atoms): 34 to 50 s each on 8 vCPUs (AMD EPYC).", "rev-vdW-DF2 single points on 4 structures in our DFT code, with a search for lower electronic states (193 atoms): 438 s on 16 vCPUs (Intel Xeon 6975P-C).", "RPBE single points on 4 structures in our DFT code, with a search for lower electronic states (193 atoms): 331 s on 16 vCPUs (AMD EPYC 9755).", "HSE06-D3(BJ) single points on 4 structures in our DFT code, with a search for lower electronic states (193 atoms): 74 s on one H100.", "ωB97M-V single points on 4 structures in our DFT code, with a search for lower electronic states (193 atoms): 162 s on one H100.", "r²SCAN+rVV10 force constants by finite differences in our DFT code, 5 runs (188 to 193 atoms): 1,379 to 2,971 s each on 16 vCPUs (AMD EPYC, AMD EPYC 9755, Intel Xeon).", "r²SCAN+rVV10 force constants by finite differences in our DFT code, 2 runs (3 to 5 atoms): 35 to 90 s each on 8 vCPUs (AMD EPYC)."]}